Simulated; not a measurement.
{"formula": "Sc8IrGa2", "space_group": "C2/m", "property": "orbital make-up of the electronic states", "method": {"name": "r²SCAN, with Löwdin's projections of the states", "program": "our DFT code", "known_error": "In our tests on 61 crystals, our DFT code and VASP agreed within 0.05 eV on a centre and 1 point on a share nine times in ten, but another choice of orbitals often changes a share by 10 to 60% of itself, and typically moves a centre by 0.1 eV, or by 0.3 for an early metal's d and 0.7 for a metal's p."}, "notes": ["Our DFT code projects the states on free atoms' orbitals, made orthogonal by Löwdin's method, and our own script averages over energy, so counts and shares are approximate.", "A shell's centre is the mean energy of the middle 80% of its filled states, over all its element's atoms, and its marks are the means around their 10% and 90% points. Its count includes its share of the bonds, so a formally empty shell has one too.", "Energies are from the Fermi level, and states are counted down to −12 eV, or −17 for Sc 3d, Ga 4s and Ga 4p. A shell may have gaps between its marks, so its centre is a mean and needn't be a level. Weight in a distant band can pull a mark far out, and the centre too.", "Densities of states are of both spins, and are converged to about 5%, except beside narrow peaks and in dips. Those at the Fermi level are averaged over about 0.1 eV, so beside a steep edge they take in its tail.", "The rest of the states lies in shells that aren't named, such as most elements' outer s, or in no orbital, as between the atoms. Most metals' empty p shells aren't projected on, so their neighbours' counts and shares take in part of that weight.", "The d shell of Sc is wide enough to take in part of the neighbours' states, so its weight in the filled states and at the Fermi level can be too high.", "These states are calculated without spin–orbit coupling, which would split Ir 5d.", "The remaining notes are on the crystal's structure and ground state.", "r²SCAN can give a metal moments that are too large, or that the real one lacks, and can choose the wrong order."], "structure": {"cell": {"a": 16.059, "b": 4.698, "c": 6.762, "beta": 114.57}, "sites": [["Sc", "4i", 0.0944, 0, 0.4336], ["Sc", "4i", 0.1631, 0, 0.9488], ["Sc", "4i", 0.3045, 0, 0.7127], ["Sc", "4i", 0.4797, 0, 0.2053], ["Ir", "2a", 0, 0, 0], ["Ga", "4i", 0.327, 0, 0.3257]], "relaxed_in": "r²SCAN", "starting_structure": "a calculated one from the Alexandria database"}, "values": {"filled_shells": {"Sc 3d": {"electrons_per_atom": 1.8, "centre_eV": -1.47, "lower_mark_eV": -3.8, "upper_mark_eV": -0.2}, "Ir 5d": {"electrons_per_atom": 8.0, "centre_eV": -3.18, "lower_mark_eV": -3.6, "upper_mark_eV": -2.5}, "Ga 4s": {"electrons_per_atom": 1.3, "centre_eV": -6.63, "lower_mark_eV": -7.3, "upper_mark_eV": -4.3}, "Ga 4p": {"electrons_per_atom": 2.9, "centre_eV": -2.04, "lower_mark_eV": -3.6, "upper_mark_eV": -0.9}}, "states_at_the_fermi_level_per_eV_per_atom": 0.44, "mean_states_per_eV_per_atom_in_ranges_from_the_fermi_level": {"−1.5 to 0 eV": 0.78, "−0.3 to 0 eV": 0.81, "0 to 0.3 eV": 0.56, "0 to 1.5 eV": 1.17}, "shares_at_the_fermi_level_percent": {"Sc 3d": 80, "Ga 4p": 5, "Ir 5d": 2, "the rest": 13}, "states_at_the_fermi_level_per_eV_per_atom_of_its_element": {"Sc 3d": 0.49, "Ir 5d": 0.099, "Ga 4s": 0.01, "Ga 4p": 0.11}}, "ground_state": {"method": "r²SCAN", "program": "our DFT code", "energy_above_hull_meV_per_atom": 64, "magnetic_order": "antiferromagnetic"}, "notes_on_the_results": {"notes": ["Within 1.5 eV of the Fermi level the density of states, per eV and atom and averaged over about 0.1 eV, is highest (1.50) at the upper end of that range. Within 1.5 eV of the Fermi level it is lowest (0.41) at −0.65 eV."]}, "run_times": {"this_property": ["Our DFT code, r²SCAN single point with density of states (22 atoms, 144 k-points, 700-point k-mesh for the density of states, spin-polarised): 7.2 min on 16 vCPUs (AMD EPYC)."]}}